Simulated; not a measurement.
{"formula": "YMg2Zn4", "space_group": "Immm", "property": "relaxed structure and formation energy", "method": {"name": "r²SCAN", "program": "dft", "known_error": "On alloys and other crystals with few anions or none in our tests, it missed measured formation enthalpies by 0.05 eV per atom and volumes by 1.5% on average. Its competing phases and elements may have used any of our builds. Put on one zero, their energies agreed within 0.13 meV per atom in nine of ten, but about one magnetic run in fifty ended in another state."}, "notes": ["A learned potential took the relaxation's first steps, and DFT finished it. No distortion of lower symmetry was looked for, except any that an order of spins or orbitals brings, so the crystal may be unstable against one.", "The hull is built from a list of measured and predicted phases of these elements, in the same method. Most of those were relaxed by a learned potential and then loosely by DFT, which in a few left the potential's cell as it was.", "In our tests the cohesive energies of 22 transition metals missed by 0.4 eV per atom on average, and a compound carries its elements' errors in proportion.", "The states at the Fermi level are averaged over about 0.1 eV.", "A label such as Zn1 counts that element's sites, in the structure's order.", "The formation energy is relative to hcp Y (ferromagnetic in r²SCAN, unlike the real metal; the moments lower that metal by about 40 meV per Y atom), hcp Mg and hcp Zn.", "Our list of phases has no other structure of this formula, so none was compared."], "values": {"formation_energy_eV_per_atom": -0.236, "energy_above_hull_meV_per_atom": 45, "cohesive_energy_eV_per_atom": 2.15, "band_gap_eV": 0.0, "states_at_fermi_level_per_eV_per_atom": 0.45, "unenhanced_sommerfeld_coefficient_mJ_per_K2_per_mol_of_atoms": 1.06, "density_g_per_cm3": 4.97, "volume_Å3_per_atom": 19.04, "magnetic_order": "none", "dimensions_of_bonding": 3, "is_polar": false, "nearest_neighbours_Å": {"Zn–Zn": 2.53, "Mg–Zn": 2.8, "Y–Zn": 3.06}, "neighbours": {"Y": "12 Zn (8 at 3.06 and 4 at 3.08 Å) and 2 Y at 3.45 Å", "Mg": "7 Zn (1 at 2.80, 2 at 2.81 and 4 at 2.94 Å) and 6 Mg (4 at 3.35 and 2 at 3.45 Å)", "Zn1": "3 Zn (2 at 2.53 and 1 at 2.54 Å), 2 Mg at 2.81 Å and 4 Y at 3.06 Å", "Zn2": "2 Zn at 2.53 Å (119° apart), 5 Mg (1 at 2.80 and 4 at 2.94 Å) and 2 Y at 3.08 Å"}, "lowest_mixture_of_other_formulas": [{"formula": "YMgZn5", "space_group": "Pnma", "share_of_atoms": 0.667, "formation_energy_eV_per_atom": -0.318, "structure_is_by_analogy": true}, {"formula": "YMgZn2", "space_group": "Fm-3m", "share_of_atoms": 0.191, "formation_energy_eV_per_atom": -0.361, "structure_is_from": "the Materials Project"}, {"formula": "Mg", "share_of_atoms": 0.143}], "energy_above_that_mixture_meV_per_atom": 45}, "structure": {"cell": {"a": 3.452, "b": 4.371, "c": 17.672}, "sites": [["Y", "2a", 0, 0, 0], ["Mg", "4j", 0.5, 0, 0.3026], ["Zn", "4i", 0, 0, 0.4282], ["Zn", "4j", 0.5, 0, 0.144]], "relaxed_in": "r²SCAN", "before_relaxation": {"source": "a calculated one from the Alexandria database", "space_group": "Immm", "cell": {"a": 3.481, "b": 4.412, "c": 17.84}, "sites": [["Y", "2a", 0, 0, 0], ["Mg", "4j", 0.5, 0, 0.3019], ["Zn", "4i", 0, 0, 0.4284], ["Zn", "4j", 0.5, 0, 0.1449]]}}, "notes_on_the_results": {"notes": ["No lower state came from starting with parallel or opposed spins."]}, "run_times": {"relaxation_and_ground_state": ["The learned potential PET-MAD, first guess at the structure, which DFT may not use (7 atoms): 16 s on 4 vCPUs (AMD EPYC).", "r²SCAN single point, 10 runs: from 9 s (7 atoms, 240 k-points, light settings) to 23 s (14 atoms, 120 k-points, spin-polarised, light settings) on 4 vCPUs (AMD EPYC), summing to 2.4 min.", "r²SCAN single point, 3 runs (14 atoms, spin-polarised, light settings): from 10 s (162 k-points) to 14 s (144 k-points) on 16 vCPUs (AMD EPYC), summing to 35 s.", "r²SCAN relaxation (7 atoms, 336 k-points, 5 steps): 6 s on 16 vCPUs (AMD EPYC).", "r²SCAN single point with band energies (7 atoms, 400 k-points, bands at 286 k-points): 11 s on 16 vCPUs (AMD EPYC).", "Together these used 24 vCPU-minutes."]}}